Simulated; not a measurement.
{"formula": "YFeCoGe2", "space_group": "I-4m2", "property": "band gap", "method": {"name": "HSE06, without phonons or spin–orbit coupling", "program": "dft", "known_error": "In our tests HSE06 closed several narrow gaps, of up to 0.3 eV, and an optical one of 0.75 eV. A zero can also be false where the real crystal has a lower symmetry."}, "notes": ["The remaining notes are on the crystal's structure and ground state.", "r²SCAN puts the magnetic metals Cr, Fe and Co too low in energy beside many of their compounds, so one that has been made can seem unstable, most of all where that element is among its competing phases.", "r²SCAN can give a metal moments that are too large, or that the real one lacks, and can choose the wrong order."], "structure": {"cell": {"a": 3.939, "c": 10.584}, "sites": [["Y", "2a", 0, 0, 0], ["Fe", "2c", 0, 0.5, 0.25], ["Co", "2d", 0, 0.5, 0.75], ["Ge", "4e", 0, 0, 0.3818]], "relaxed_in": "r²SCAN", "starting_structure": "a calculated one from the Open Quantum Materials Database"}, "values": {"band_gap_eV": 0.0}, "ground_state": {"method": "r²SCAN", "program": "dft", "energy_above_hull_meV_per_atom": 45, "band_gap_eV": 0.0, "magnetic_order": "ferromagnetic"}, "notes_on_the_results": {"notes": ["Neither spin has a gap at the Fermi level in HSE06."]}, "run_times": {"this_property": ["HSE06 single point with band energies (5 atoms, 243 k-points, bands at 7 k-points, spin-polarised): 41 s on 16 vCPUs (AMD EPYC).", "HSE06 single point (5 atoms, 243 k-points, spin-polarised): 33 s on 16 vCPUs (AMD EPYC).", "Together these used 20 vCPU-minutes."]}}